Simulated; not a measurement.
{"formula": "CsGdSiS4", "space_group": "P2_12_12_1", "property": "altermagnetism and spin splitting", "method": {"name": "r²SCAN+rVV10", "program": "dft", "known_error": "Its classing of a given order agreed with a second analysis for all 137 antiferromagnets in our tests, and r²SCAN overstated the largest splitting by 40% in the one metal that we set against photoemission (Yang et al., arXiv:2405.12575)."}, "notes": ["These values belong to the calculated collinear order, which may well not be the real one, and another order would have others.", "A mean splitting is over a k-mesh with points where symmetry allows no splitting, which in our tests made it typically 5% too low, and can hide most of a small one.", "The remaining notes are on the crystal's structure and ground state.", "The gap in r²SCAN+rVV10 is typically 20 to 30% too narrow, by our tests.", "r²SCAN+rVV10 can choose the wrong magnetic order, or give one to a crystal that really has none."], "caution": "Some of these results are doubtful; see the notes after them.", "values": {"is_altermagnet": true, "largest_spin_moment_within_a_sphere_μB": 6.98, "wave_type": "d", "mean_splitting_in_the_top_1_eV_of_filled_states_eV": 0.006, "mean_splitting_in_the_bottom_1_eV_of_empty_states_eV": 0.003, "largest_splitting_in_those_filled_states_eV": 0.045, "is_clearly_below_other_sorts_of_order": false, "best_other_order_less_best_altermagnet_meV_per_magnetic_atom": 0.0}, "structure": {"cell": {"a": 6.348, "b": 6.689, "c": 17.59}, "sites": [["Cs", "4a", -0.0025, 0.01, 0.032], ["Gd", "4a", 0.2076, 0.5178, 0.7279], ["Si", "4a", 0.2106, 0.0193, 0.3343], ["S", "4a", 0.0531, 0.515, 0.0939], ["S", "4a", 0.0682, 0.748, 0.8553], ["S", "4a", 0.1052, 0.2457, 0.8465], ["S", "4a", 0.1134, 0.0696, 0.2205]], "relaxed_in": "r²SCAN+rVV10", "starting_structure": "a measured one from the Crystallography Open Database"}, "ground_state": {"method": "r²SCAN+rVV10", "program": "dft", "energy_above_hull_meV_per_atom": 0, "magnetic_order": "antiferromagnetic", "kind_of_order_is_decided_in_this_method": false}, "notes_on_the_results": {"notes": ["In the calculated order, spins are opposed in all of the Gd–Gd pairs at 4.33 Å and in all at 5.06 Å. The real crystal's pattern can be another.", "It is an altermagnet, of d-wave type. No translation or inversion takes one spin's atoms to the other's, but a twofold screw rotation does. So the two spins' bands are split, with a sign that changes across two surfaces through Γ. Of the orders that were searched, the best that isn't an altermagnet lies within 0.5 meV per Gd of it, which is too close to rank. That compares the best order of each sort on the structure and k-points of the search's rougher runs, and so leaves out what each gains by relaxing. The two oppose about the same shares of the near pairs of spins, so a list of orders by those shares may show them as one. An order that alternates from cell to cell is no altermagnet. For each of the 7 distinct ways to double the cell, the one that is most like this order was also run, with no atom moved from this order's own relaxed structure. The lowest of those, which alternates across the (001) planes, lies within 0.5 meV per Gd of it, which is too close to rank. The energy that is given for the best other order counts the lowest of the doubled cells too.", "The splittings leave out spin–orbit coupling, and are between each band and the same band of the other spin at its k-point. The largest splitting found in the top 1 eV of the filled states is 0.045 eV, between −0.26 and −0.22 eV from the valence top, at a point near k = (0.42, 0.33, 0.25). Bands are paired in order of energy, which understates a splitting where they cross. Here k is in the reciprocal axes of the conventional cell.", "The remaining notes are on the crystal's structure and ground state.", "Learned potentials relaxed some other structures of this formula and put them higher, and DFT didn't calculate them, so one may still be lower.", "The magnetic order is undecided, since the lowest states are too close to rank with confidence.", "The gap depends on the order: in r²SCAN+rVV10 and on the same k-points, another state, with a net moment of 3.5 μB per formula unit, has a gap that is 0.07 eV narrower."]}, "run_times": {"this_property": ["r²SCAN+rVV10 single point, 8 runs (spin-polarised): from 61 s to 2.2 min (both of those: 56 atoms, 32 k-points) on 16 vCPUs (AMD EPYC), summing to 12 min."]}}